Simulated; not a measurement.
{"formula": "ZnSbN", "space_group": "Cm", "property": "electric field gradients and quadrupole couplings", "method": {"name": "r²SCAN+rVV10", "program": "dft", "known_error": "In our tests on 74 crystals, 83 quadrupole couplings of various elements lay typically 10% from the measured ones, and within 25% four times in five, though small ones can be far off."}, "notes": ["The gradients are for atoms at rest. Vzz is the tensor's principal value of largest size. A coupling is the size of eQVzz/h, for the isotope's tabulated quadrupole moment Q (Stone, IAEA, INDC(NDS)-0833, 2021). A site's number counts its element's sites in the structure's order.", "Spin–orbit coupling is left out, which can move the gradients at and beside Sb. In our tests it moved some heavy elements' by next to nothing, and Bi's in Bi₂Se₃ by over half."], "caution": "Some of these results are doubtful; see the notes after them.", "structure": {"cell": {"a": 7.867, "b": 3.276, "c": 11.112, "beta": 102.21}, "sites": [["Zn", "2a", 0, 0, 0], ["Zn", "2a", 0.3201, 0, 0.1228], ["Sb", "2a", 0.0753, 0, 0.2567], ["Sb", "2a", 0.2448, 0, 0.866], ["N", "2a", 0.3814, 0, 0.5637], ["N", "2a", 0.5163, 0, 0.5523]], "relaxed_in": "r²SCAN+rVV10", "starting_structure": "a calculated one from the Alexandria database"}, "values": {"sites": {"Zn1": {"Vzz_1e21_V_per_m2": 4.97, "asymmetry": 0.44, "isotope": "67Zn", "quadrupole_coupling_size_MHz": 14.7, "highest_NQR_line_MHz": 4.25}, "Zn2": {"Vzz_1e21_V_per_m2": 4.96, "asymmetry": 0.43, "isotope": "67Zn", "quadrupole_coupling_size_MHz": 14.6, "highest_NQR_line_MHz": 4.24}, "Sb1": {"Vzz_1e21_V_per_m2": 22.1, "asymmetry": 0.44, "Vzz_axis": "along b", "isotope": "121Sb", "quadrupole_coupling_size_MHz": 290, "highest_NQR_line_MHz": 84.0}, "Sb2": {"Vzz_1e21_V_per_m2": 22.1, "asymmetry": 0.41, "Vzz_axis": "along b", "isotope": "121Sb", "quadrupole_coupling_size_MHz": 291, "highest_NQR_line_MHz": 84.5}, "N1": {"Vzz_1e21_V_per_m2": -11.5, "asymmetry": 0.01, "isotope": "14N", "quadrupole_coupling_size_MHz": 5.68, "highest_NQR_line_MHz": 4.27}, "N2": {"Vzz_1e21_V_per_m2": -11.5, "asymmetry": 0.01, "isotope": "14N", "quadrupole_coupling_size_MHz": 5.69, "highest_NQR_line_MHz": 4.28}}}, "ground_state": {"method": "r²SCAN+rVV10", "program": "dft", "energy_above_hull_meV_per_atom": 110, "magnetic_order": "none"}, "notes_on_the_results": {"notes": ["At Sb1, a coarser mesh of k-points changes the gradient by 6%.", "At Sb2, a coarser mesh of k-points changes the gradient by 6%.", "By Löwdin's projections, Sb1's p orbital along the axis of Vzz holds 1.05 electrons, and the two across it 1.36 each on average; Sb2's p orbital along the axis of Vzz holds 1.05 electrons, and the two across it 1.36 each on average. These counts move charge from anions to cations, so they compare only between sites with like neighbours, and to about 0.03 electron. In our tests such counts followed large changes of a gradient, but not always those of about 10%.", "At Zn1, Zn2, N1 and N2, a coarser mesh of k-points may change the gradient by up to a quarter, or by 0.04 × 10²¹ V/m² where it is small.", "The remaining notes are on the crystal's structure and ground state.", "The crystal's relaxation moved far from the starting structure."]}, "run_times": {"this_property": ["r²SCAN+rVV10 single point with electric field gradients, 2 runs (6 atoms): 18 s (1,536 k-points) and 34 s (3,240 k-points) on 16 vCPUs (AMD EPYC).", "r²SCAN+rVV10 single point (6 atoms, 768 k-points): 25 s on 16 vCPUs (AMD EPYC).", "Together these used 21 vCPU-minutes."]}}